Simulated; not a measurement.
{"formula": "La3Ni2Rh7", "space_group": "R-3m", "property": "electric field gradients and quadrupole couplings", "method": {"name": "r²SCAN", "program": "our DFT code", "known_error": "In our tests on 74 crystals, 83 quadrupole couplings of various elements lay typically 10% from the measured ones, and within 25% four times in five, though small ones can be far off."}, "notes": ["The gradients are for atoms at rest. Vzz is the tensor's principal value of largest size. A coupling is the size of eQVzz/h, for the isotope's tabulated quadrupole moment Q (Stone, IAEA, INDC(NDS)-0833, 2021). A site's number counts its element's sites in the structure's order.", "The gradient at Ni is less sure than the known error says. In our repeats of gradients over 0.3 × 10²¹ V/m² that passed our other checks, our DFT code's and VASP's sizes differed by over a quarter at 17 of 48 sites of Ni and 12 of 44 of Ir, against 4% of all others."], "caution": "Some of these results are doubtful; see the notes after them.", "values": {"sites": {"La1": {"Vzz_1e21_V_per_m2": 13.8, "asymmetry": 0.0, "Vzz_axis": "along c", "isotope": "139La", "quadrupole_coupling_size_MHz": 68.8, "highest_NQR_line_MHz": 14.8}, "La2": {"Vzz_1e21_V_per_m2": -0.19, "asymmetry": 0.0, "Vzz_axis": "along c", "isotope": "139La", "quadrupole_coupling_size_MHz": 0.932, "highest_NQR_line_MHz": 0.2}, "Ni": {"Vzz_1e21_V_per_m2": 1.77, "asymmetry": 0.0, "isotope": "61Ni", "quadrupole_coupling_size_MHz": 6.94, "highest_NQR_line_MHz": 3.47}, "Rh1": {"Vzz_1e21_V_per_m2": -7.22, "asymmetry": 0.0}, "Rh2": {"Vzz_1e21_V_per_m2": -6.51, "asymmetry": 0.22}}}, "structure": {"cell": {"a": 5.313, "c": 25.635}, "sites": [["La", "3a", 0, 0, 0], ["La", "6c", 0, 0, 0.1387], ["Ni", "6c", 0, 0, 0.3331], ["Rh", "3b", 0, 0, 0.5], ["Rh", "18h", 0.1663, 0.8337, 0.2553]], "relaxed_in": "r²SCAN", "starting_structure": "a calculated one from the Open Quantum Materials Database"}, "ground_state": {"method": "r²SCAN", "program": "our DFT code", "energy_above_hull_meV_per_atom": 5, "magnetic_order": "none"}, "notes_on_the_results": {"notes": ["At La2, a coarser mesh of k-points changes the gradient by 8%.", "At Ni, Rh1 and Rh2, a coarser mesh of k-points may change the gradient by up to a quarter, or by 0.04 × 10²¹ V/m² where it is small."]}, "run_times": {"this_property": ["Our DFT code, r²SCAN single point with electric field gradients (12 atoms, 864 k-points): 17 s on 16 vCPUs (AMD EPYC).", "Our DFT code, r²SCAN single point with electric field gradients (12 atoms, 500 k-points): 36 s on 4 vCPUs (AMD EPYC).", "Together these used 6.9 vCPU-minutes."]}}